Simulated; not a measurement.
{"material": "amorphous SiO₂/largely crystalline HfO₂ with an oxide layer of 50% Eu and 50% Zr", "family": "dipole layers between amorphous silica and largely crystalline hafnia", "design": {"dopant": "Zr", "codopant": "Eu", "share": 50}, "added_cations_1e14_per_cm2": {"Eu": 3.63, "Zr": 3.63}, "method": "Learned potentials made this structure. NEP89 quenched the two films, and PET-MAD relaxed them, and then, with every mass set to 25 u, melted the middle of the stack at 5000 K, held it at 3200 K for 4.5 ps, cooled it to 1400 K in 9 ps and then to 100 K, and relaxed it. r²SCAN in VASP at 420 eV (PAW, Γ point, dipole correction) then relaxed it for up to 12 steps, towards 0.12 eV/Å. Atoms tagged 0 stayed where the potentials put them, and those tagged 2 moved as one body. A threshold shift is the vacuum step of a blank, which is the same stack with a layer of HfO₂, less this stack's. The learned potential is poor for open 4f shells, so it melted Y in place of Eu, and only the DFT relaxation tells the two apart. There Eu is trivalent, with its 4f electrons held in the core, so their levels are left out of the gap. Our DFT code has no PAW file of Eu, Gd or Yb with 4f in the core, so VASP calculated these cells. The undoped ones are our DFT code's.", "check_against_measurements": "This method missed its check: for six elements, differences between mean shifts were 0.32 V off, where 0.25 was allowed and predicting no change gives 0.44. That supports a large change's direction, and not its size. The other quantities are unchecked. No measured shift was compared for Eu. No measured shift was compared for Zr.", "limits": "There is no silicon channel, gate metal or fixed charge, and the layer was put at the interface by hand. The potentials have no explicit long-range electrostatics. PET-MAD's energies favour large dipoles more than r²SCAN's do, so it probably exaggerates differences between layers. The slab's free faces can set its gap. The melt's height is fixed by an assumed volume for each oxide, which the added thickness mostly repeats.", "note": "This is one small glass. Its step scatters from glass to glass by 0.6 to 1.2 V, depending on the layer, so only the mean of many is a prediction. A state's shares are of its weight inside VASP's PAW spheres, and another division would give other shares.", "zero_of_the_shifts": "The blank only adds HfO₂ to HfO₂, which should shift nothing, yet its vacuum step lies 0.26 ± 0.05 V from that of the stack with no layer, for an unknown cause. So the zero of these shifts is unsure by about that much, and those from the blank were mostly more negative than the measured ones.", "threshold_shift_of_all_cells_V": {"mean": -0.274, "standard_error": 0.07, "cells": 127, "mean_from_the_stack_with_no_layer": -0.013}, "r2SCAN": {"vacuum_step_hafnia_less_silica_eV": -1.029, "slab_gap_eV": 4.166, "highest_filled_state_shares": {"O": 0.83, "Si": 0.0, "Hf": 0.02, "Eu": 0.13, "Zr": 0.01}, "lowest_empty_state_shares": {"O": 0.13, "Si": 0.0, "Hf": 0.76, "Eu": 0.01, "Zr": 0.09}, "threshold_shift_V": -0.31, "largest_force_left_eV_per_angstrom": 0.111, "dopants": {"Eu": {"effective_coordination_number": 4.84, "oxygen_bond_angstrom": 2.289, "share_of_its_oxygens_on_Si": 0.28, "share_of_its_oxygens_on_Hf": 0.5}, "Zr": {"effective_coordination_number": 5.34, "oxygen_bond_angstrom": 2.091, "share_of_its_oxygens_on_Si": 0.33, "share_of_its_oxygens_on_Hf": 0.5}}, "Si_O_Si_bridges": 43, "oxygens_on_one_Si": 11, "O_O_bonds": 0}, "structure_from_the_learned_potentials": {"cell_angstrom": [10.5, 10.5, 30.0], "elements": "O Si O O O O Si O O O Si O O O Si O O Si O Si O Si O O O Si O Si Si O Si Si O O O O Si O O O O O Si O O O O O Si Si Si Si O O O O O O O O Si O O Si Si Si O O Si O Si O Hf O O O Hf Hf Hf O O O Hf Hf O O O Hf Hf O O Hf O O O O Hf O O Hf Hf Hf O O O O O O Hf O Hf O O O O O Hf O Hf Hf O Hf O Hf O O O O O O Hf O Hf O O O O O Hf Hf O O O O Eu O Zr O O Eu O O O Eu O O O Zr Zr O Eu O O Zr O O", "tags": "1010111101100101101110101000101111011100001000010010101001000001011011002222222111221221121211111221122211222111212121212121212122112212121112111111111111111111111111", "positions_angstrom": [[7.17, 2.718, 13.86], [9.276, 6.598, 9.101], [1.255, 10.373, 10.389], [2.996, 5.014, 5.384], [7.254, 2.21, 11.391], [8.458, 8.619, 12.818], [10.047, 5.944, 11.857], [0.19, 7.396, 12.289], [1.563, 6.036, 7.115], [8.953, 6.239, 10.65], [0.054, 0.563, 11.203], [9.256, 2.443, 7.669], [2.486, 1.594, 9.109], [6.314, 7.453, 11.86], [8.118, 1.306, 7.558], [9.138, 0.457, 10.48], [4.816, 2.805, 12.465], [5.619, 5.34, 8.655], [3.622, 0.79, 11.327], [2.767, 0.33, 10.06], [9.522, 5.121, 13.124], [3.418, 9.474, 7.638], [2.559, 1.797, 13.424], [8.483, 7.932, 8.583], [5.122, 0.235, 15.737], [4.455, 5.193, 6.087], [5.246, 6.572, 5.725], [1.819, 4.564, 6.452], [6.316, 9.737, 15.236], [4.248, 5.209, 7.745], [3.841, 0.236, 16.826], [1.047, 3.492, 10.571], [3.351, 1.909, 16.64], [0.662, 4.931, 11.189], [0.328, 7.123, 9.048], [4.25, 5.992, 12.608], [6.934, 8.881, 12.328], [2.56, 3.233, 11.124], [0.644, 3.569, 8.956], [4.739, 2.2, 7.801], [10.146, 8.079, 6.674], [4.772, 8.794, 7.062], [10.057, 8.701, 13.074], [6.522, 4.073, 8.136], [7.016, 1.912, 6.524], [3.622, 9.763, 9.241], [6.17, 6.789, 8.183], [6.843, 10.028, 11.139], [5.922, 2.996, 7.045], [5.887, 7.631, 6.81], [7.562, 0.855, 10.517], [8.675, 8.676, 7.157], [1.692, 3.872, 14.867], [8.685, 10.321, 7.206], [0.203, 2.239, 11.389], [0.257, 4.085, 6.349], [2.465, 3.141, 6.973], [0.013, 10.189, 12.55], [2.119, 8.528, 7.491], [7.323, 1.287, 8.972], [10.026, 3.853, 7.802], [3.101, 0.407, 6.905], [5.366, 3.873, 5.785], [5.6, 5.953, 11.776], [0.922, 7.451, 7.554], [6.391, 3.114, 12.522], [6.591, 4.718, 12.272], [9.201, 5.213, 8.202], [3.378, 2.196, 12.108], [5.352, 5.485, 10.216], [3.167, 1.871, 7.653], [7.318, 8.254, 6.32], [9.722, 2.478, 23.086], [8.367, 9.482, 24.547], [3.116, 5.978, 24.556], [8.367, 5.977, 24.548], [9.735, 5.977, 23.079], [7.065, 4.225, 24.186], [9.734, 9.479, 23.078], [1.585, 6.173, 20.392], [4.233, 2.144, 20.759], [9.422, 7.901, 18.955], [1.82, 7.727, 24.186], [7.072, 7.728, 24.178], [4.166, 3.978, 18.629], [8.308, 0.742, 22.596], [5.917, 2.48, 24.614], [3.023, 0.588, 20.52], [8.065, 7.816, 20.488], [3.058, 4.22, 22.605], [4.484, 5.524, 15.805], [1.812, 0.73, 24.194], [0.026, 8.687, 14.602], [0.598, 2.524, 16.894], [4.158, 7.069, 18.751], [9.586, 9.579, 20.871], [5.497, 2.472, 18.676], [0.664, 2.478, 24.616], [5.587, 4.226, 22.802], [7.775, 4.725, 17.09], [5.263, 5.479, 19.483], [4.482, 5.978, 23.084], [0.339, 4.225, 22.803], [5.927, 5.983, 24.606], [6.48, 3.719, 19.898], [6.641, 0.888, 19.295], [3.071, 7.73, 22.602], [5.586, 0.732, 22.802], [4.47, 2.479, 23.093], [1.159, 4.907, 17.896], [5.605, 9.66, 19.207], [4.311, 9.435, 20.764], [5.928, 9.476, 24.608], [9.032, 4.691, 18.651], [5.597, 7.73, 22.79], [2.339, 10.287, 16.178], [7.065, 0.731, 24.185], [10.162, 9.478, 17.048], [4.482, 9.48, 23.086], [0.293, 9.697, 19.086], [3.108, 2.481, 24.574], [2.925, 7.558, 20.388], [8.309, 4.219, 22.597], [8.267, 4.368, 20.531], [0.675, 5.982, 24.61], [4.183, 0.782, 18.571], [3.116, 9.481, 24.558], [9.1, 2.527, 20.888], [0.338, 0.732, 22.803], [3.057, 0.742, 22.607], [4.777, 7.207, 16.727], [7.027, 8.42, 18.505], [1.814, 4.225, 24.192], [8.359, 2.48, 24.565], [1.338, 7.879, 18.206], [0.349, 7.729, 22.793], [6.999, 2.844, 17.343], [8.322, 7.73, 22.592], [8.276, 0.669, 20.486], [0.213, 6.247, 19.058], [1.8, 9.282, 20.436], [0.674, 9.475, 24.609], [6.984, 6.143, 20.434], [9.503, 6.029, 20.882], [2.19, 2.928, 18.282], [8.999, 3.796, 15.711], [0.337, 4.698, 16.053], [10.235, 1.511, 14.698], [4.383, 9.246, 17.533], [3.049, 5.774, 14.356], [9.298, 0.621, 18.766], [3.255, 7.8, 15.503], [8.959, 6.444, 16.611], [9.046, 1.466, 16.63], [1.494, 1.077, 19.336], [6.216, 9.58, 13.628], [6.39, 8.187, 15.854], [1.688, 1.759, 15.197], [1.365, 8.344, 16.083], [7.746, 10.216, 15.918], [9.214, 3.035, 13.478], [4.282, 6.131, 21.052], [6.278, 5.868, 17.692], [8.406, 8.346, 16.978], [1.11, 6.405, 15.451], [6.987, 9.456, 20.824]]}, "structure_after_r2SCAN": {"cell_angstrom": [10.5, 10.5, 30.0], "elements": "O Si O O O O Si O O O Si O O O Si O O Si O Si O Si O O O Si O Si Si O Si Si O O O O Si O O O O O Si O O O O O Si Si Si Si O O O O O O O O Si O O Si Si Si O O Si O Si O Hf O O O Hf Hf Hf O O O Hf Hf O O O Hf Hf O O Hf O O O O Hf O O Hf Hf Hf O O O O O O Hf O Hf O O O O O Hf O Hf Hf O Hf O Hf O O O O O O Hf O Hf O O O O O Hf Hf O O O O Eu O Zr O O Eu O O O Eu O O O Zr Zr O Eu O O Zr O O", "tags": "1010111101100101101110101000101111011100001000010010101001000001011011002222222111221221121211111221122211222111212121212121212122112212121112111111111111111111111111", "positions_angstrom": [[7.034, 2.619, 13.862], [9.276, 6.598, 9.101], [1.123, 10.335, 10.207], [2.996, 5.014, 5.384], [7.203, 2.222, 11.394], [8.342, 8.742, 12.643], [9.931, 5.992, 11.897], [0.112, 7.438, 12.29], [1.563, 6.036, 7.115], [8.898, 6.263, 10.64], [-0.001, 0.514, 11.141], [9.256, 2.443, 7.669], [2.486, 1.594, 9.109], [6.222, 7.444, 11.85], [8.118, 1.306, 7.558], [9.023, 0.389, 10.569], [4.718, 2.714, 12.382], [5.619, 5.34, 8.655], [3.353, 0.73, 11.397], [2.669, 0.286, 10.026], [9.34, 5.306, 13.211], [3.418, 9.474, 7.638], [2.41, 1.938, 13.448], [8.483, 7.932, 8.583], [4.783, 0.377, 15.558], [4.455, 5.193, 6.087], [5.246, 6.572, 5.725], [1.819, 4.564, 6.452], [6.007, 9.89, 15.111], [4.248, 5.209, 7.745], [3.551, 0.432, 16.724], [0.979, 3.483, 10.572], [3.08, 2.119, 16.56], [0.469, 4.848, 11.285], [0.328, 7.123, 9.048], [4.103, 6.001, 12.493], [6.781, 8.921, 12.242], [2.494, 3.267, 11.108], [0.644, 3.569, 8.956], [4.739, 2.2, 7.801], [10.146, 8.079, 6.674], [4.772, 8.794, 7.062], [9.915, 8.757, 13.019], [6.522, 4.073, 8.136], [7.016, 1.912, 6.524], [3.622, 9.763, 9.241], [6.17, 6.789, 8.183], [6.651, 10.044, 11.034], [5.922, 2.996, 7.045], [5.887, 7.631, 6.81], [7.472, 0.85, 10.518], [8.675, 8.676, 7.157], [1.292, 4.049, 14.683], [8.685, 10.321, 7.206], [0.157, 2.183, 11.295], [0.257, 4.085, 6.349], [2.465, 3.141, 6.973], [0.072, 10.166, 12.5], [2.119, 8.528, 7.491], [7.323, 1.287, 8.972], [10.026, 3.853, 7.802], [3.101, 0.407, 6.905], [5.366, 3.873, 5.785], [5.511, 5.941, 11.773], [0.922, 7.451, 7.554], [6.261, 3.065, 12.536], [6.456, 4.685, 12.344], [9.201, 5.213, 8.202], [3.233, 2.19, 12.113], [5.367, 5.451, 10.211], [3.167, 1.871, 7.653], [7.318, 8.254, 6.32], [9.343, 2.75, 22.934], [7.988, 9.754, 24.394], [2.738, 6.25, 24.404], [7.988, 6.249, 24.396], [9.356, 6.248, 22.927], [6.687, 4.497, 24.033], [9.356, 9.751, 22.925], [1.211, 6.429, 20.296], [3.823, 2.411, 20.591], [9.075, 8.13, 18.837], [1.441, 7.999, 24.034], [6.693, 8.0, 24.025], [3.843, 4.256, 18.478], [7.93, 1.014, 22.444], [5.538, 2.752, 24.462], [2.67, 0.799, 20.386], [7.704, 8.068, 20.35], [2.68, 4.492, 22.453], [4.208, 5.723, 15.684], [1.434, 1.002, 24.041], [-0.335, 8.772, 14.592], [0.297, 2.777, 16.77], [3.761, 7.256, 18.593], [9.231, 9.838, 20.743], [5.116, 2.724, 18.586], [0.286, 2.75, 24.463], [5.209, 4.497, 22.649], [7.41, 4.963, 16.947], [4.92, 5.734, 19.363], [4.104, 6.25, 22.931], [-0.04, 4.497, 22.651], [5.548, 6.255, 24.454], [6.088, 3.972, 19.811], [6.3, 1.161, 19.185], [2.692, 8.002, 22.45], [5.208, 1.004, 22.649], [4.092, 2.751, 22.94], [0.735, 5.14, 17.806], [5.295, 9.925, 19.119], [3.963, 9.674, 20.639], [5.549, 9.748, 24.455], [8.623, 4.928, 18.527], [5.219, 8.001, 22.637], [2.03, 10.486, 16.144], [6.687, 1.003, 24.032], [9.847, 9.691, 16.972], [4.103, 9.752, 22.933], [-0.059, 9.954, 18.988], [2.73, 2.753, 24.422], [2.558, 7.792, 20.227], [7.931, 4.491, 22.445], [7.875, 4.629, 20.396], [0.297, 6.253, 24.458], [3.849, 0.981, 18.482], [2.737, 9.753, 24.405], [8.728, 2.792, 20.759], [-0.04, 1.004, 22.65], [2.679, 1.014, 22.454], [4.457, 7.409, 16.624], [6.7, 8.668, 18.412], [1.435, 4.497, 24.04], [7.98, 2.752, 24.413], [1.012, 8.092, 18.147], [-0.029, 8.001, 22.641], [6.6, 3.121, 17.252], [7.943, 8.002, 22.44], [7.93, 0.935, 20.352], [-0.155, 6.492, 18.961], [1.457, 9.524, 20.31], [0.296, 9.747, 24.456], [6.622, 6.405, 20.319], [9.127, 6.278, 20.751], [1.832, 3.224, 18.292], [8.648, 3.979, 15.621], [-0.024, 4.9, 15.917], [9.994, 1.616, 14.6], [4.125, 9.461, 17.436], [2.751, 5.961, 14.208], [8.952, 0.861, 18.655], [2.96, 8.019, 15.398], [8.612, 6.651, 16.468], [8.655, 1.709, 16.489], [1.119, 1.28, 19.236], [6.035, 9.655, 13.504], [6.07, 8.356, 15.754], [1.419, 1.963, 15.163], [1.067, 8.54, 16.046], [7.416, 10.386, 15.81], [9.08, 3.118, 13.295], [3.916, 6.401, 20.908], [5.953, 6.13, 17.605], [8.09, 8.548, 16.874], [0.845, 6.599, 15.467], [6.647, 9.721, 20.707]]}, "run_times": ["melt and quench of 2 cells with the learned potential PET-MAD, 64 runs (166 atoms): 3,130 to 5,239 s each on 4 vCPUs (AMD EPYC, Intel Xeon).", "r²SCAN relaxation in VASP, 128 runs (166 atoms): 823 to 12,157 s each on 16 vCPUs (AMD EPYC, Intel Xeon).", "HSE06 single point in VASP, 4 runs (166 atoms): 1,653 to 2,322 s each on 16 vCPUs (AMD EPYC, Intel Xeon)."]}